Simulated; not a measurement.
{"formula": "Nd2CuO4", "space_group": "I4/mmm", "property": "a U for most anions' p and metals' d shells, and the gap", "method": {"name": "ACBN0, starting from the crystal as relaxed in r²SCAN+U (U = 3 eV on Cu)", "program": "Octopus 16.4; Quantum ESPRESSO 7.5", "run_in": "PBEsol+U by ACBN0", "as_run": ["Octopus calculated a U, less its J, for each shell below, from its own orbitals and occupations by ACBN0, self-consistently in PBEsol, starting from the ground state's magnetic order, without spin–orbit coupling and with no atom moved."], "by_quantity": ["band gap: PBEsol with ACBN0's U's"], "in_general": "ACBN0 gives most anions' p shells and most metals' filled or filling d shells a U, from their Hartree–Fock energy, self-consistently in PBEsol without spin–orbit coupling. Its orbitals aren't orthogonalised, which can change gaps by 1 eV. A magnet starts from its ground state's order, and its orbitals' states aren't searched. On 67 crystals, four magnetic, our tests missed measured gaps by 0.5 eV on average, and by up to 2.4. Octopus calculates the U's and the bands, and Quantum ESPRESSO checks the gap with the same U's. Our own scripts read the gaps from them.", "caveats": ["These electrons may settle in several states, and Octopus can't search for the lowest, so the gap may be that of a higher one.", "Our PAW files hold the 4f electrons of Nd in the core, as those of a trivalent ion, so its 4f moments and levels are left out unless a method treats that shell by name."]}, "notes": ["Octopus calculated a U, less its J, for each shell below, from its own orbitals and occupations by ACBN0, self-consistently in PBEsol, starting from the ground state's magnetic order, without spin–orbit coupling and with no atom moved.", "The band edges were sought on the k-mesh, and at the ground state's own edges and nearest valleys.", "These electrons may settle in several states, and Octopus can't search for the lowest, so the gap may be that of a higher one.", "The 4f electrons of Nd are held in the core, so their levels are left out of the gap.", "The pseudopotential of Nd was made with PBE."], "values": {"band_gap_by_ACBN0_in_eV": 0.34, "mean_U_of_the_most_electronegative_anion's_p_shell_by_ACBN0_in_eV": 5.0}, "structure": {"cell": {"a": 3.957, "c": 12.247}, "sites": [["Nd", "4e", 0, 0, 0.351], ["Cu", "2a", 0, 0, 0], ["O", "4c", 0, 0.5, 0], ["O", "4d", 0, 0.5, 0.25]], "relaxed_in": "r²SCAN+U (U = 3 eV on Cu)", "starting_structure": "a measured one from the Crystallography Open Database"}, "notes_on_the_results": {"notes": ["Hubbard U: Cu 3d 2.97, O1 2p 5.38 and O2 2p 4.63 eV. No other shell gets one. A state counts towards a U by its share on that shell, so the U is smaller, often by half, where the shell's band mixes with another.", "Band gap: those U's give 0.34 eV (Quantum ESPRESSO, which checks it, gives 0.33 eV). In plain PBEsol, on the same structure, there is no gap.", "Moments in those shells, with the ground state's in atomic spheres after them: Cu 3d 0.39 (0.56) μB."]}, "run_times": {"this_calculation": ["Octopus, PBEsol ACBN0 self-consistent DFT+U ground state with a second run without U (14 atoms, 32 k-points, 34×34×40 real-space grid, spin-polarised): 39 min on 16 vCPUs (AMD EPYC)."]}}